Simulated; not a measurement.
{"material": "amorphous Be₀.₇Si₀.₃O₁.₃ on GaN", "family": "amorphous insulators on GaN and silicon carbide", "design": {"channel": "GaN", "host": "Be", "guest": "Si", "share": 0.3, "nitrogen": 0}, "what": "one periodic stack of amorphous Be₀.₇Si₀.₃O₁.₃ and GaN(0001), with two interfaces", "formula": "Be42Ga120H18N120O87Si18", "method": "Quenched from the melt with the learned potential PET-MAD, and partly relaxed in r²SCAN with the channel's inner planes held. The barriers use this stack's line-up, HSE06 edges for the channel, and dielectric-dependent PBE0 edges for the vibrating glass. The channel is two mirrored halves, whose backs are capped with hydrogen and face each other across a gap.", "check_against_measurements": {"summary": "Barriers for holes were compared with 18 photoemission values from three groups, mostly of simple oxides on GaN. A change of insulator within one group's values was 0.63 eV off, against 1.03 eV for predicting no change, but among the metal oxides alone it was hardly better than predicting no change. Barriers for electrons failed the same check (1.6 eV off, no better than no change), and oxynitrides, the interface's own dipole and the other properties are unchecked.", "properties": {"barrier for holes": {"bar": "missed, with an error in a change of 0.63 eV, where 0.5 was allowed and predicting no change gives 1.03", "least_change_taken_as_resolved": "0.65 eV"}}, "failed": {"barrier for electrons": "an error in a change of 1.63 eV, against a bar of 0.50 and 1.60 for predicting no change"}}, "known_limit": "Against 12 measured cases on GaN and SiC, ten of this method's conduction edges were within about 0.8 eV, as often high as low. MgO's was about 3 eV too low, and that of an oxide of Al and Ti 1.5 eV too high. So a change in the barrier for electrons between insulators was no better than predicting none.", "caveats": ["By our own rule, a cell is partly crystallised if its cations' strongest Bragg peak is over half a perfect crystal's. Glassy ones have 0.15 to 0.4 of it, and some lie between.", "The hybrid's gaps of these glasses can miss those of real films by about 2 eV either way. Silica's is 9.9 eV against a measured 8.9 (Afanas'ev and Stesmans, 2000), and MgO's barriers on GaN are 2.3 eV for holes and 0.1 for electrons, against a measured 1.2 and 2.8 (Supardan and colleagues, 2019)."], "quench_ps": 13.8, "partly_crystallised": false, "strongest_bragg_peak_of_the_cations": 0.197, "barriers_ev": {"electrons": 3.764, "holes": 1.637}, "r2scan_gap_at_one_k_point_ev": 1.12, "largest_force_left_ev_angstrom": 0.118, "structure_from_learned_potential": {"lattice_angstrom": [[9.567, 5.524, 0.0], [-9.567, 5.524, 0.0], [0.0, 0.0, 46.701]], "sites_fractional": [["Ga", 0.0022, 0.5032, 0.5982], ["Ga", 0.1647, 0.8296, 0.5994], ["Ga", 0.0086, 0.9956, 0.6019], ["Ga", 0.1658, 0.3335, 0.598], ["Ga", 0.3318, 0.6687, 0.5977], ["Ga", 0.3323, 0.1745, 0.6038], ["Ga", 0.4981, 0.5029, 0.6001], ["Ga", 0.6627, 0.8316, 0.5996], ["Ga", 0.4991, 0.005, 0.6], ["Ga", 0.674, 0.336, 0.6025], ["Ga", 0.8306, 0.6631, 0.6015], ["Ga", 0.8358, 0.1681, 0.5998], ["N", 0.1678, 0.6667, 0.5848], ["N", 0.3292, 0.0048, 0.5882], ["N", 0.1652, 0.1665, 0.5866], ["N", 0.3317, 0.5005, 0.5855], ["N", 0.4989, 0.8382, 0.586], ["N", 0.5038, 0.3358, 0.5892], ["N", 0.6658, 0.6661, 0.5869], ["N", 0.8372, 0.9986, 0.5896], ["N", 0.6711, 0.1698, 0.5869], ["N", 0.8358, 0.502, 0.5863], ["N", 0.9958, 0.8275, 0.5866], ["N", 0.9989, 0.3334, 0.5859], ["Ga", 0.1667, 0.6668, 0.5439], ["Ga", 0.3324, 0.0011, 0.5459], ["Ga", 0.1667, 0.1658, 0.5452], ["Ga", 0.3334, 0.5, 0.5442], ["Ga", 0.5, 0.8346, 0.5446], ["Ga", 0.5005, 0.333, 0.5463], ["Ga", 0.667, 0.6662, 0.5451], ["Ga", 0.8346, 0.9998, 0.5459], ["Ga", 0.6675, 0.1678, 0.5452], ["Ga", 0.8333, 0.5004, 0.545], ["Ga", 0.9988, 0.8321, 0.5452], ["Ga", 0.9998, 0.3333, 0.5444], ["N", 0.0, 0.5, 0.5315], ["N", 0.1667, 0.8333, 0.5315], ["N", 0.0, 0.0, 0.5315], ["N", 0.1667, 0.3333, 0.5315], ["N", 0.3333, 0.6667, 0.5315], ["N", 0.3333, 0.1667, 0.5315], ["N", 0.5, 0.5, 0.5315], ["N", 0.6667, 0.8333, 0.5315], ["N", 0.5, 0.0, 0.5315], ["N", 0.6667, 0.3333, 0.5315], ["N", 0.8333, 0.6667, 0.5315], ["N", 0.8333, 0.1667, 0.5315], ["Ga", 0.0, 0.5, 0.4896], ["Ga", 0.1667, 0.8333, 0.4896], ["Ga", 0.0, 0.0, 0.4896], ["Ga", 0.1667, 0.3333, 0.4896], ["Ga", 0.3333, 0.6667, 0.4896], ["Ga", 0.3333, 0.1667, 0.4896], ["Ga", 0.5, 0.5, 0.4896], ["Ga", 0.6667, 0.8333, 0.4896], ["Ga", 0.5, 0.0, 0.4896], ["Ga", 0.6667, 0.3333, 0.4896], ["Ga", 0.8333, 0.6667, 0.4896], ["Ga", 0.8333, 0.1667, 0.4896], ["N", 0.1667, 0.6667, 0.4759], ["N", 0.3333, 1.0, 0.4759], ["N", 0.1667, 0.1667, 0.4759], ["N", 0.3333, 0.5, 0.4759], ["N", 0.5, 0.8333, 0.4759], ["N", 0.5, 0.3333, 0.4759], ["N", 0.6667, 0.6667, 0.4759], ["N", 0.8333, 1.0, 0.4759], ["N", 0.6667, 0.1667, 0.4759], ["N", 0.8333, 0.5, 0.4759], ["N", 0.0, 0.8333, 0.4759], ["N", 1.0, 0.3333, 0.4759], ["Ga", 0.1667, 0.6667, 0.434], ["Ga", 0.3333, 1.0, 0.434], ["Ga", 0.1667, 0.1667, 0.434], ["Ga", 0.3333, 0.5, 0.434], ["Ga", 0.5, 0.8333, 0.434], ["Ga", 0.5, 0.3333, 0.434], ["Ga", 0.6667, 0.6667, 0.434], ["Ga", 0.8333, 1.0, 0.434], ["Ga", 0.6667, 0.1667, 0.434], ["Ga", 0.8333, 0.5, 0.434], ["Ga", 0.0, 0.8333, 0.434], ["Ga", 1.0, 0.3333, 0.434], ["N", 0.0, 0.5, 0.4203], ["N", 0.1667, 0.8333, 0.4203], ["N", 0.0, 0.0, 0.4203], ["N", 0.1667, 0.3333, 0.4203], ["N", 0.3333, 0.6667, 0.4203], ["N", 0.3333, 0.1667, 0.4203], ["N", 0.5, 0.5, 0.4203], ["N", 0.6667, 0.8333, 0.4203], ["N", 0.5, 0.0, 0.4203], ["N", 0.6667, 0.3333, 0.4203], ["N", 0.8333, 0.6667, 0.4203], ["N", 0.8333, 0.1667, 0.4203], ["Ga", 0.0, 0.5, 0.3783], ["Ga", 0.1667, 0.8333, 0.3783], ["Ga", 0.0, 0.0, 0.3783], ["Ga", 0.1667, 0.3333, 0.3783], ["Ga", 0.3333, 0.6667, 0.3783], ["Ga", 0.3333, 0.1667, 0.3783], ["Ga", 0.5, 0.5, 0.3783], ["Ga", 0.6667, 0.8333, 0.3783], ["Ga", 0.5, 0.0, 0.3783], ["Ga", 0.6667, 0.3333, 0.3783], ["Ga", 0.8333, 0.6667, 0.3783], ["Ga", 0.8333, 0.1667, 0.3783], ["N", 0.1667, 0.6667, 0.3646], ["N", 0.3333, 1.0, 0.3646], ["N", 0.1667, 0.1667, 0.3646], ["N", 0.3333, 0.5, 0.3646], ["N", 0.5, 0.8333, 0.3646], ["N", 0.5, 0.3333, 0.3646], ["N", 0.6667, 0.6667, 0.3646], ["N", 0.8333, 1.0, 0.3646], ["N", 0.6667, 0.1667, 0.3646], ["N", 0.8333, 0.5, 0.3646], ["N", 0.0, 0.8333, 0.3646], ["N", 1.0, 0.3333, 0.3646], ["H", 0.3333, 1.0, 0.3428], ["H", 0.1667, 0.1667, 0.3428], ["H", 0.3333, 0.5, 0.3428], ["H", 0.5, 0.8333, 0.3428], ["H", 0.6667, 0.6667, 0.3428], ["H", 0.6667, 0.1667, 0.3428], ["H", 0.8333, 0.5, 0.3428], ["H", 0.0, 0.8333, 0.3428], ["H", 1.0, 0.3333, 0.3428], ["Ga", 0.0047, 0.5004, 0.9993], ["Ga", 0.1705, 0.8339, 0.0001], ["Ga", 0.0074, 0.9977, 0.003], ["Ga", 0.1599, 0.3248, 0.9995], ["Ga", 0.335, 0.664, 0.0006], ["Ga", 0.3386, 0.167, 0.0035], ["Ga", 0.4954, 0.4945, 0.9976], ["Ga", 0.6679, 0.8338, 0.0057], ["Ga", 0.502, 0.0029, 0.999], ["Ga", 0.6772, 0.3427, 0.9953], ["Ga", 0.8401, 0.6667, 0.9996], ["Ga", 0.8322, 0.1723, 0.0004], ["N", 0.1702, 0.6683, 0.0132], ["N", 0.3363, 0.9987, 0.0147], ["N", 0.1704, 0.167, 0.0154], ["N", 0.3297, 0.4929, 0.0131], ["N", 0.5025, 0.8355, 0.0142], ["N", 0.5079, 0.3357, 0.0129], ["N", 0.6662, 0.664, 0.0118], ["N", 0.8371, 0.0026, 0.0125], ["N", 0.6656, 0.1718, 0.013], ["N", 0.839, 0.5007, 0.0135], ["N", 0.0026, 0.8309, 0.015], ["N", 0.0002, 0.3334, 0.0148], ["Ga", 0.1665, 0.6665, 0.0553], ["Ga", 0.3338, 0.9994, 0.056], ["Ga", 0.1678, 0.1681, 0.0565], ["Ga", 0.3326, 0.4982, 0.055], ["Ga", 0.4989, 0.8341, 0.0562], ["Ga", 0.5028, 0.3343, 0.0549], ["Ga", 0.6663, 0.6643, 0.0555], ["Ga", 0.8349, 0.0022, 0.0561], ["Ga", 0.666, 0.1684, 0.0548], ["Ga", 0.8337, 0.4986, 0.055], ["Ga", 0.0006, 0.8322, 0.0562], ["Ga", 0.0005, 0.334, 0.0557], ["N", 0.0, 0.5, 0.0693], ["N", 0.1667, 0.8333, 0.0693], ["N", 0.0, 0.0, 0.0693], ["N", 0.1667, 0.3333, 0.0693], ["N", 0.3333, 0.6667, 0.0693], ["N", 0.3333, 0.1667, 0.0693], ["N", 0.5, 0.5, 0.0693], ["N", 0.6667, 0.8333, 0.0693], ["N", 0.5, 0.0, 0.0693], ["N", 0.6667, 0.3333, 0.0693], ["N", 0.8333, 0.6667, 0.0693], ["N", 0.8333, 0.1667, 0.0693], ["Ga", 0.0, 0.5, 0.1112], ["Ga", 0.1667, 0.8333, 0.1112], ["Ga", 0.0, 0.0, 0.1112], ["Ga", 0.1667, 0.3333, 0.1112], ["Ga", 0.3333, 0.6667, 0.1112], ["Ga", 0.3333, 0.1667, 0.1112], ["Ga", 0.5, 0.5, 0.1112], ["Ga", 0.6667, 0.8333, 0.1112], ["Ga", 0.5, 0.0, 0.1112], ["Ga", 0.6667, 0.3333, 0.1112], ["Ga", 0.8333, 0.6667, 0.1112], ["Ga", 0.8333, 0.1667, 0.1112], ["N", 0.1667, 0.6667, 0.1249], ["N", 0.3333, 1.0, 0.1249], ["N", 0.1667, 0.1667, 0.1249], ["N", 0.3333, 0.5, 0.1249], ["N", 0.5, 0.8333, 0.1249], ["N", 0.5, 0.3333, 0.1249], ["N", 0.6667, 0.6667, 0.1249], ["N", 0.8333, 1.0, 0.1249], ["N", 0.6667, 0.1667, 0.1249], ["N", 0.8333, 0.5, 0.1249], ["N", 0.0, 0.8333, 0.1249], ["N", 1.0, 0.3333, 0.1249], ["Ga", 0.1667, 0.6667, 0.1668], ["Ga", 0.3333, 1.0, 0.1668], ["Ga", 0.1667, 0.1667, 0.1668], ["Ga", 0.3333, 0.5, 0.1668], ["Ga", 0.5, 0.8333, 0.1668], ["Ga", 0.5, 0.3333, 0.1668], ["Ga", 0.6667, 0.6667, 0.1668], ["Ga", 0.8333, 1.0, 0.1668], ["Ga", 0.6667, 0.1667, 0.1668], ["Ga", 0.8333, 0.5, 0.1668], ["Ga", 0.0, 0.8333, 0.1668], ["Ga", 1.0, 0.3333, 0.1668], ["N", 0.0, 0.5, 0.1805], ["N", 0.1667, 0.8333, 0.1805], ["N", 0.0, 0.0, 0.1805], ["N", 0.1667, 0.3333, 0.1805], ["N", 0.3333, 0.6667, 0.1805], ["N", 0.3333, 0.1667, 0.1805], ["N", 0.5, 0.5, 0.1805], ["N", 0.6667, 0.8333, 0.1805], ["N", 0.5, 0.0, 0.1805], ["N", 0.6667, 0.3333, 0.1805], ["N", 0.8333, 0.6667, 0.1805], ["N", 0.8333, 0.1667, 0.1805], ["Ga", 0.0, 0.5, 0.2225], ["Ga", 0.1667, 0.8333, 0.2225], ["Ga", 0.0, 0.0, 0.2225], ["Ga", 0.1667, 0.3333, 0.2225], ["Ga", 0.3333, 0.6667, 0.2225], ["Ga", 0.3333, 0.1667, 0.2225], ["Ga", 0.5, 0.5, 0.2225], ["Ga", 0.6667, 0.8333, 0.2225], ["Ga", 0.5, 0.0, 0.2225], ["Ga", 0.6667, 0.3333, 0.2225], ["Ga", 0.8333, 0.6667, 0.2225], ["Ga", 0.8333, 0.1667, 0.2225], ["N", 0.1667, 0.6667, 0.2362], ["N", 0.3333, 1.0, 0.2362], ["N", 0.1667, 0.1667, 0.2362], ["N", 0.3333, 0.5, 0.2362], ["N", 0.5, 0.8333, 0.2362], ["N", 0.5, 0.3333, 0.2362], ["N", 0.6667, 0.6667, 0.2362], ["N", 0.8333, 1.0, 0.2362], ["N", 0.6667, 0.1667, 0.2362], ["N", 0.8333, 0.5, 0.2362], ["N", 0.0, 0.8333, 0.2362], ["N", 1.0, 0.3333, 0.2362], ["H", 0.3333, 1.0, 0.258], ["H", 0.1667, 0.1667, 0.258], ["H", 0.3333, 0.5, 0.258], ["H", 0.5, 0.8333, 0.258], ["H", 0.6667, 0.6667, 0.258], ["H", 0.6667, 0.1667, 0.258], ["H", 0.8333, 0.5, 0.258], ["H", 0.0, 0.8333, 0.258], ["H", 1.0, 0.3333, 0.258], ["Si", 0.5192, 0.0426, 0.6703], ["O", 0.0444, 0.4973, 0.6376], ["Si", 0.0466, 0.9793, 0.8912], ["Be", 0.6788, 0.8842, 0.761], ["O", 0.4144, 0.2856, 0.7159], ["Si", 0.8106, 0.1356, 0.9327], ["O", 0.0987, 0.6213, 0.8715], ["O", 0.3743, 0.9044, 0.6794], ["O", 0.9391, 0.4687, 0.7291], ["Si", 0.2217, 0.8226, 0.6949], ["Be", 0.0408, 0.2589, 0.8923], ["O", 0.9251, 0.5613, 0.917], ["Be", 0.7343, 0.0318, 0.7099], ["Be", 0.5126, 0.4942, 0.9261], ["Be", 0.1722, 0.6564, 0.6508], ["O", 0.3443, 0.0142, 0.8236], ["Be", 0.8293, 0.5295, 0.7204], ["O", 0.4227, 0.3128, 0.9157], ["Si", 0.4883, 0.4527, 0.8123], ["O", 0.0523, 0.006, 0.9638], ["Be", 0.316, 0.3719, 0.6524], ["O", 0.6891, 0.3705, 0.725], ["O", 0.6438, 0.7263, 0.879], ["O", 0.617, 0.4505, 0.6791], ["O", 0.8725, 0.6747, 0.9617], ["O", 0.3756, 0.667, 0.9636], ["O", 0.6885, 0.8996, 0.83], ["O", 0.6696, 0.0747, 0.9149], ["O", 0.0666, 0.3877, 0.7689], ["O", 0.6598, 0.8875, 0.7274], ["O", 0.354, 0.634, 0.8693], ["O", 0.6328, 0.495, 0.8283], ["O", 0.8343, 0.6517, 0.74], ["O", 0.6149, 0.8019, 0.6375], ["Be", 0.9495, 0.9924, 0.7616], ["Be", 0.0237, 0.0702, 0.7076], ["O", 0.4667, 0.5976, 0.7309], ["O", 0.8052, 0.7743, 0.8318], ["O", 0.1334, 0.773, 0.8219], ["O", 0.5421, 0.1795, 0.6869], ["Si", 0.0225, 0.35, 0.6514], ["O", 0.8287, 0.2241, 0.9629], ["O", 0.9751, 0.9498, 0.7318], ["O", 0.0682, 0.2303, 0.7255], ["O", 0.0347, 0.486, 0.9608], ["O", 0.1538, 0.0547, 0.814], ["Be", 0.3437, 0.6191, 0.8362], ["O", 0.1364, 0.77, 0.6369], ["O", 0.0678, 0.5947, 0.7799], ["Si", 0.4042, 0.5274, 0.7625], ["Be", 0.4044, 0.3001, 0.9477], ["Be", 0.1228, 0.3849, 0.8422], ["O", 0.8806, 0.2002, 0.6407], ["Be", 0.0716, 0.8476, 0.6538], ["O", 0.9062, 0.8389, 0.9008], ["Si", 0.1148, 0.2801, 0.7581], ["O", 0.1599, 0.6537, 0.6863], ["Be", 0.0049, 0.107, 0.9516], ["Be", 0.754, 0.7232, 0.9006], ["O", 0.813, 0.6456, 0.641], ["Be", 0.0371, 0.706, 0.7923], ["O", 0.0469, 0.1347, 0.776], ["Be", 0.9467, 0.2291, 0.7078], ["Be", 0.779, 0.6175, 0.7701], ["O", 0.2014, 0.5902, 0.9182], ["O", 0.4501, 0.5212, 0.6385], ["O", 0.1581, 0.1282, 0.6882], ["Be", 0.0067, 0.5147, 0.6956], ["Si", 0.1881, 0.004, 0.9501], ["Be", 0.9975, 0.3334, 0.9511], ["Be", 0.9635, 0.8098, 0.7406], ["Si", 0.4744, 0.6752, 0.6503], ["O", 0.8566, 0.628, 0.7978], ["O", 0.4422, 0.8291, 0.918], ["O", 0.1915, 0.8694, 0.9611], ["O", 0.3094, 0.2256, 0.6408], ["Be", 0.0167, 0.4864, 0.7574], ["O", 0.2852, 0.3647, 0.7593], ["Be", 0.78, 0.8671, 0.8097], ["Be", 0.3968, 0.7664, 0.7838], ["Si", 0.315, 0.1162, 0.803], ["O", 0.4867, 0.6805, 0.6849], ["O", 0.0863, 0.2635, 0.824], ["Be", 0.1247, 0.643, 0.84], ["Si", 0.762, 0.5047, 0.6603], ["O", 0.1159, 0.9454, 0.865], ["O", 0.0887, 0.2641, 0.9624], ["Be", 0.7944, 0.3165, 0.7273], ["O", 0.3239, 0.6057, 0.7751], ["O", 0.1171, 0.3922, 0.8748], ["Si", 0.364, 0.6693, 0.9299], ["O", 0.8004, 0.1863, 0.7237], ["Be", 0.2829, 0.2629, 0.7005], ["O", 0.81, 0.8932, 0.7773], ["Be", 0.7087, 0.8081, 0.8525], ["Si", 0.5568, 0.3177, 0.7021], ["Be", 0.4829, 0.6532, 0.8848], ["O", 0.6549, 0.0251, 0.6783], ["O", 0.0686, 0.9768, 0.6386], ["O", 0.4101, 0.2838, 0.8069], ["O", 0.5152, 0.0098, 0.9609], ["Be", 0.5539, 0.748, 0.7153], ["O", 0.3132, 0.4019, 0.6851], ["Si", 0.7948, 0.5472, 0.9391], ["Be", 0.3071, 0.8592, 0.8143], ["O", 0.1563, 0.3402, 0.6389], ["Be", 0.1656, 0.9364, 0.8362], ["O", 0.3305, 0.6749, 0.6388], ["O", 0.5598, 0.8535, 0.7806], ["O", 0.1716, 0.5387, 0.8255], ["O", 0.8771, 0.539, 0.686], ["Be", 0.9599, 0.5998, 0.8823], ["O", 0.3989, 0.7816, 0.8207], ["O", 0.5399, 0.5313, 0.7791], ["O", 0.7342, 0.3752, 0.6397], ["O", 0.5148, 0.0615, 0.6366], ["O", 0.1848, 0.0342, 0.9163], ["O", 0.2597, 0.8678, 0.7278], ["O", 0.8536, 0.0239, 0.9426], ["Be", 0.1761, 0.107, 0.6571], ["O", 0.4708, 0.4476, 0.9599], ["O", 0.7066, 0.4004, 0.9569], ["O", 0.8619, 0.5931, 0.858], ["O", 0.032, 0.1165, 0.8901], ["O", 0.4306, 0.0653, 0.911], ["Be", 0.0584, 0.5608, 0.9316], ["O", 0.9477, 0.2714, 0.9179], ["O", 0.8889, 0.0773, 0.6909], ["O", 0.0024, 0.3658, 0.6851], ["Be", 0.3725, 0.1596, 0.9083], ["O", 0.3161, 0.8486, 0.7797], ["O", 0.3232, 0.1535, 0.9628], ["Be", 0.5575, 0.863, 0.8138], ["Be", 0.8043, 0.0868, 0.6659], ["O", 0.4476, 0.5928, 0.9163], ["Be", 0.1937, 0.5562, 0.883], ["Si", 0.7935, 0.62, 0.8312], ["O", 0.3097, 0.0726, 0.7689], ["Be", 0.41, 0.5322, 0.7003], ["Si", 0.2403, 0.9084, 0.7598], ["O", 0.4039, 0.5205, 0.8247], ["O", 0.6878, 0.5783, 0.9193], ["Be", 0.1598, 0.5297, 0.7915], ["Be", 0.0892, 0.1509, 0.8099], ["O", 0.1025, 0.8557, 0.6854], ["Si", 0.5066, 0.9936, 0.9264], ["O", 0.0703, 0.8258, 0.7659]]}, "structure_after_r2scan": {"lattice_angstrom": [[9.567, 5.524, 0.0], [-9.567, 5.524, 0.0], [0.0, 0.0, 46.701]], "sites_fractional": [["Ga", 0.0016, 0.5023, 0.5985], ["Ga", 0.1643, 0.8285, 0.5998], ["Ga", 0.0088, 0.9949, 0.6023], ["Ga", 0.1655, 0.3327, 0.5985], ["Ga", 0.3315, 0.6679, 0.5982], ["Ga", 0.3328, 0.1741, 0.6041], ["Ga", 0.498, 0.5025, 0.6005], ["Ga", 0.6626, 0.8312, 0.6], ["Ga", 0.4986, 0.0043, 0.6003], ["Ga", 0.6736, 0.3349, 0.6027], ["Ga", 0.8294, 0.6616, 0.6019], ["Ga", 0.8353, 0.1674, 0.6001], ["N", 0.1675, 0.6657, 0.585], ["N", 0.3287, 0.0039, 0.5883], ["N", 0.1653, 0.1661, 0.5869], ["N", 0.3314, 0.4999, 0.5857], ["N", 0.4984, 0.8375, 0.5862], ["N", 0.5039, 0.3359, 0.5893], ["N", 0.6653, 0.6657, 0.587], ["N", 0.837, 0.9982, 0.5897], ["N", 0.6706, 0.1688, 0.587], ["N", 0.8356, 0.5012, 0.5864], ["N", 0.9954, 0.8265, 0.5869], ["N", 0.9988, 0.3328, 0.586], ["Ga", 0.1668, 0.6668, 0.5441], ["Ga", 0.3324, 0.0011, 0.546], ["Ga", 0.1667, 0.1659, 0.5454], ["Ga", 0.3333, 0.5, 0.5445], ["Ga", 0.4999, 0.8345, 0.5448], ["Ga", 0.5005, 0.3331, 0.5464], ["Ga", 0.6669, 0.6662, 0.5453], ["Ga", 0.8347, 0.9998, 0.5461], ["Ga", 0.6675, 0.1677, 0.5454], ["Ga", 0.8333, 0.5005, 0.5452], ["Ga", 0.9987, 0.8319, 0.5455], ["Ga", 0.9998, 0.3333, 0.5446], ["N", 0.0, 0.5, 0.5315], ["N", 0.1667, 0.8333, 0.5315], ["N", 0.0, 0.0, 0.5315], ["N", 0.1667, 0.3333, 0.5315], ["N", 0.3333, 0.6667, 0.5315], ["N", 0.3333, 0.1667, 0.5315], ["N", 0.5, 0.5, 0.5315], ["N", 0.6667, 0.8333, 0.5315], ["N", 0.5, 0.0, 0.5315], ["N", 0.6667, 0.3333, 0.5315], ["N", 0.8333, 0.6667, 0.5315], ["N", 0.8333, 0.1667, 0.5315], ["Ga", 0.0, 0.5, 0.4896], ["Ga", 0.1667, 0.8333, 0.4896], ["Ga", 0.0, 0.0, 0.4896], ["Ga", 0.1667, 0.3333, 0.4896], ["Ga", 0.3333, 0.6667, 0.4896], ["Ga", 0.3333, 0.1667, 0.4896], ["Ga", 0.5, 0.5, 0.4896], ["Ga", 0.6667, 0.8333, 0.4896], ["Ga", 0.5, 0.0, 0.4896], ["Ga", 0.6667, 0.3333, 0.4896], ["Ga", 0.8333, 0.6667, 0.4896], ["Ga", 0.8333, 0.1667, 0.4896], ["N", 0.1667, 0.6667, 0.4759], ["N", 0.3333, 1.0, 0.4759], ["N", 0.1667, 0.1667, 0.4759], ["N", 0.3333, 0.5, 0.4759], ["N", 0.5, 0.8333, 0.4759], ["N", 0.5, 0.3333, 0.4759], ["N", 0.6667, 0.6667, 0.4759], ["N", 0.8333, 1.0, 0.4759], ["N", 0.6667, 0.1667, 0.4759], ["N", 0.8333, 0.5, 0.4759], ["N", 0.0, 0.8333, 0.4759], ["N", 1.0, 0.3333, 0.4759], ["Ga", 0.1667, 0.6667, 0.434], ["Ga", 0.3333, 1.0, 0.434], ["Ga", 0.1667, 0.1667, 0.434], ["Ga", 0.3333, 0.5, 0.434], ["Ga", 0.5, 0.8333, 0.434], ["Ga", 0.5, 0.3333, 0.434], ["Ga", 0.6667, 0.6667, 0.434], ["Ga", 0.8333, 1.0, 0.434], ["Ga", 0.6667, 0.1667, 0.434], ["Ga", 0.8333, 0.5, 0.434], ["Ga", 0.0, 0.8333, 0.434], ["Ga", 1.0, 0.3333, 0.434], ["N", 0.0, 0.5, 0.4203], ["N", 0.1667, 0.8333, 0.4203], ["N", 0.0, 0.0, 0.4203], ["N", 0.1667, 0.3333, 0.4203], ["N", 0.3333, 0.6667, 0.4203], ["N", 0.3333, 0.1667, 0.4203], ["N", 0.5, 0.5, 0.4203], ["N", 0.6667, 0.8333, 0.4203], ["N", 0.5, 0.0, 0.4203], ["N", 0.6667, 0.3333, 0.4203], ["N", 0.8333, 0.6667, 0.4203], ["N", 0.8333, 0.1667, 0.4203], ["Ga", 0.0, 0.5, 0.3783], ["Ga", 0.1667, 0.8333, 0.3783], ["Ga", 0.0, 0.0, 0.3783], ["Ga", 0.1667, 0.3333, 0.3783], ["Ga", 0.3333, 0.6667, 0.3783], ["Ga", 0.3333, 0.1667, 0.3783], ["Ga", 0.5, 0.5, 0.3783], ["Ga", 0.6667, 0.8333, 0.3783], ["Ga", 0.5, 0.0, 0.3783], ["Ga", 0.6667, 0.3333, 0.3783], ["Ga", 0.8333, 0.6667, 0.3783], ["Ga", 0.8333, 0.1667, 0.3783], ["N", 0.1667, 0.6667, 0.3646], ["N", 0.3333, 1.0, 0.3646], ["N", 0.1667, 0.1667, 0.3646], ["N", 0.3333, 0.5, 0.3646], ["N", 0.5, 0.8333, 0.3646], ["N", 0.5, 0.3333, 0.3646], ["N", 0.6667, 0.6667, 0.3646], ["N", 0.8333, 1.0, 0.3646], ["N", 0.6667, 0.1667, 0.3646], ["N", 0.8333, 0.5, 0.3646], ["N", 0.0, 0.8333, 0.3646], ["N", 1.0, 0.3333, 0.3646], ["H", 0.3333, 1.0, 0.3428], ["H", 0.1667, 0.1667, 0.3428], ["H", 0.3333, 0.5, 0.3428], ["H", 0.5, 0.8333, 0.3428], ["H", 0.6667, 0.6667, 0.3428], ["H", 0.6667, 0.1667, 0.3428], ["H", 0.8333, 0.5, 0.3428], ["H", 0.0, 0.8333, 0.3428], ["H", 1.0, 0.3333, 0.3428], ["Ga", 0.0032, 0.5003, 0.9992], ["Ga", 0.1689, 0.8343, 0.0], ["Ga", 0.0054, 0.9978, 0.0029], ["Ga", 0.1579, 0.3244, 0.9994], ["Ga", 0.3337, 0.6642, 0.0005], ["Ga", 0.3371, 0.1667, 0.0032], ["Ga", 0.4932, 0.4939, 0.9977], ["Ga", 0.6665, 0.8339, 0.0048], ["Ga", 0.5007, 0.0028, 0.9992], ["Ga", 0.6758, 0.3429, 0.9953], ["Ga", 0.8384, 0.6665, 0.9994], ["Ga", 0.8303, 0.1724, 0.0004], ["N", 0.1689, 0.6686, 0.0131], ["N", 0.335, 0.9989, 0.0147], ["N", 0.1693, 0.1669, 0.0153], ["N", 0.328, 0.4929, 0.0132], ["N", 0.5015, 0.8355, 0.0141], ["N", 0.5062, 0.3351, 0.0129], ["N", 0.6648, 0.6641, 0.0118], ["N", 0.8358, 0.0029, 0.0126], ["N", 0.6642, 0.1717, 0.0133], ["N", 0.8378, 0.5009, 0.0135], ["N", 0.001, 0.831, 0.0149], ["N", 0.9988, 0.3336, 0.0149], ["Ga", 0.1662, 0.6666, 0.0551], ["Ga", 0.3337, 0.9995, 0.0558], ["Ga", 0.1678, 0.1682, 0.0563], ["Ga", 0.3323, 0.498, 0.0549], ["Ga", 0.499, 0.8341, 0.056], ["Ga", 0.5026, 0.3341, 0.0548], ["Ga", 0.6662, 0.6644, 0.0552], ["Ga", 0.8346, 0.0021, 0.0559], ["Ga", 0.6658, 0.1685, 0.0547], ["Ga", 0.8336, 0.4987, 0.0548], ["Ga", 0.0004, 0.8322, 0.056], ["Ga", 0.0005, 0.3342, 0.0557], ["N", 0.0, 0.5, 0.0693], ["N", 0.1667, 0.8333, 0.0693], ["N", 0.0, 0.0, 0.0693], ["N", 0.1667, 0.3333, 0.0693], ["N", 0.3333, 0.6667, 0.0693], ["N", 0.3333, 0.1667, 0.0693], ["N", 0.5, 0.5, 0.0693], ["N", 0.6667, 0.8333, 0.0693], ["N", 0.5, 0.0, 0.0693], ["N", 0.6667, 0.3333, 0.0693], ["N", 0.8333, 0.6667, 0.0693], ["N", 0.8333, 0.1667, 0.0693], ["Ga", 0.0, 0.5, 0.1112], ["Ga", 0.1667, 0.8333, 0.1112], ["Ga", 0.0, 0.0, 0.1112], ["Ga", 0.1667, 0.3333, 0.1112], ["Ga", 0.3333, 0.6667, 0.1112], ["Ga", 0.3333, 0.1667, 0.1112], ["Ga", 0.5, 0.5, 0.1112], ["Ga", 0.6667, 0.8333, 0.1112], ["Ga", 0.5, 0.0, 0.1112], ["Ga", 0.6667, 0.3333, 0.1112], ["Ga", 0.8333, 0.6667, 0.1112], ["Ga", 0.8333, 0.1667, 0.1112], ["N", 0.1667, 0.6667, 0.1249], ["N", 0.3333, 1.0, 0.1249], ["N", 0.1667, 0.1667, 0.1249], ["N", 0.3333, 0.5, 0.1249], ["N", 0.5, 0.8333, 0.1249], ["N", 0.5, 0.3333, 0.1249], ["N", 0.6667, 0.6667, 0.1249], ["N", 0.8333, 1.0, 0.1249], ["N", 0.6667, 0.1667, 0.1249], ["N", 0.8333, 0.5, 0.1249], ["N", 0.0, 0.8333, 0.1249], ["N", 1.0, 0.3333, 0.1249], ["Ga", 0.1667, 0.6667, 0.1668], ["Ga", 0.3333, 1.0, 0.1668], ["Ga", 0.1667, 0.1667, 0.1668], ["Ga", 0.3333, 0.5, 0.1668], ["Ga", 0.5, 0.8333, 0.1668], ["Ga", 0.5, 0.3333, 0.1668], ["Ga", 0.6667, 0.6667, 0.1668], ["Ga", 0.8333, 1.0, 0.1668], ["Ga", 0.6667, 0.1667, 0.1668], ["Ga", 0.8333, 0.5, 0.1668], ["Ga", 0.0, 0.8333, 0.1668], ["Ga", 1.0, 0.3333, 0.1668], ["N", 0.0, 0.5, 0.1805], ["N", 0.1667, 0.8333, 0.1805], ["N", 0.0, 0.0, 0.1805], ["N", 0.1667, 0.3333, 0.1805], ["N", 0.3333, 0.6667, 0.1805], ["N", 0.3333, 0.1667, 0.1805], ["N", 0.5, 0.5, 0.1805], ["N", 0.6667, 0.8333, 0.1805], ["N", 0.5, 0.0, 0.1805], ["N", 0.6667, 0.3333, 0.1805], ["N", 0.8333, 0.6667, 0.1805], ["N", 0.8333, 0.1667, 0.1805], ["Ga", 0.0, 0.5, 0.2225], ["Ga", 0.1667, 0.8333, 0.2225], ["Ga", 0.0, 0.0, 0.2225], ["Ga", 0.1667, 0.3333, 0.2225], ["Ga", 0.3333, 0.6667, 0.2225], ["Ga", 0.3333, 0.1667, 0.2225], ["Ga", 0.5, 0.5, 0.2225], ["Ga", 0.6667, 0.8333, 0.2225], ["Ga", 0.5, 0.0, 0.2225], ["Ga", 0.6667, 0.3333, 0.2225], ["Ga", 0.8333, 0.6667, 0.2225], ["Ga", 0.8333, 0.1667, 0.2225], ["N", 0.1667, 0.6667, 0.2362], ["N", 0.3333, 1.0, 0.2362], ["N", 0.1667, 0.1667, 0.2362], ["N", 0.3333, 0.5, 0.2362], ["N", 0.5, 0.8333, 0.2362], ["N", 0.5, 0.3333, 0.2362], ["N", 0.6667, 0.6667, 0.2362], ["N", 0.8333, 1.0, 0.2362], ["N", 0.6667, 0.1667, 0.2362], ["N", 0.8333, 0.5, 0.2362], ["N", 0.0, 0.8333, 0.2362], ["N", 1.0, 0.3333, 0.2362], ["H", 0.3333, 1.0, 0.258], ["H", 0.1667, 0.1667, 0.258], ["H", 0.3333, 0.5, 0.258], ["H", 0.5, 0.8333, 0.258], ["H", 0.6667, 0.6667, 0.258], ["H", 0.6667, 0.1667, 0.258], ["H", 0.8333, 0.5, 0.258], ["H", 0.0, 0.8333, 0.258], ["H", 1.0, 0.3333, 0.258], ["Si", 0.5181, 0.04, 0.6705], ["O", 0.0436, 0.4961, 0.6378], ["Si", 0.0407, 0.9769, 0.891], ["Be", 0.6765, 0.8805, 0.761], ["O", 0.4131, 0.2835, 0.7166], ["Si", 0.8051, 0.1353, 0.9329], ["O", 0.0945, 0.6188, 0.8718], ["O", 0.375, 0.9, 0.6796], ["O", 0.9379, 0.467, 0.7293], ["Si", 0.223, 0.8207, 0.6952], ["Be", 0.0348, 0.2565, 0.892], ["O", 0.9205, 0.5598, 0.917], ["Be", 0.7327, 0.0294, 0.7101], ["Be", 0.5073, 0.4924, 0.9258], ["Be", 0.1702, 0.6549, 0.6511], ["O", 0.3455, 0.014, 0.8238], ["Be", 0.8278, 0.5271, 0.7204], ["O", 0.4173, 0.3142, 0.9156], ["Si", 0.4858, 0.4516, 0.8125], ["O", 0.0474, 0.005, 0.9639], ["Be", 0.3168, 0.3713, 0.6529], ["O", 0.6878, 0.3684, 0.7252], ["O", 0.64, 0.7259, 0.8789], ["O", 0.6143, 0.4451, 0.6792], ["O", 0.869, 0.6744, 0.9615], ["O", 0.3725, 0.6671, 0.9637], ["O", 0.6886, 0.9017, 0.8301], ["O", 0.6643, 0.0764, 0.9152], ["O", 0.064, 0.3851, 0.7691], ["O", 0.658, 0.8856, 0.7275], ["O", 0.3499, 0.6334, 0.8697], ["O", 0.6313, 0.4922, 0.828], ["O", 0.8356, 0.651, 0.7398], ["O", 0.6148, 0.8016, 0.6378], ["Be", 0.9473, 0.9895, 0.7615], ["Be", 0.0228, 0.0678, 0.7076], ["O", 0.4641, 0.5968, 0.7313], ["O", 0.8006, 0.7714, 0.8316], ["O", 0.1324, 0.7726, 0.8223], ["O", 0.5382, 0.1744, 0.6876], ["Si", 0.0215, 0.3486, 0.6515], ["O", 0.8246, 0.2242, 0.9632], ["O", 0.9745, 0.9484, 0.7317], ["O", 0.0662, 0.2291, 0.7256], ["O", 0.0302, 0.4848, 0.9608], ["O", 0.1516, 0.0505, 0.8139], ["Be", 0.3425, 0.6199, 0.8365], ["O", 0.136, 0.7693, 0.6373], ["O", 0.0661, 0.5927, 0.7802], ["Si", 0.401, 0.525, 0.7628], ["Be", 0.3981, 0.2999, 0.9475], ["Be", 0.1228, 0.3839, 0.8422], ["O", 0.8799, 0.1986, 0.6407], ["Be", 0.0744, 0.8493, 0.6543], ["O", 0.902, 0.8366, 0.9013], ["Si", 0.1123, 0.2778, 0.7582], ["O", 0.1582, 0.6513, 0.6867], ["Be", 0.9995, 0.105, 0.9512], ["Be", 0.7492, 0.7216, 0.9004], ["O", 0.8076, 0.6404, 0.6411], ["Be", 0.0379, 0.7054, 0.7924], ["O", 0.0439, 0.1321, 0.776], ["Be", 0.9445, 0.2267, 0.7079], ["Be", 0.7835, 0.6194, 0.7701], ["O", 0.1974, 0.5887, 0.9184], ["O", 0.4504, 0.5208, 0.6389], ["O", 0.1587, 0.1275, 0.6885], ["Be", 0.0045, 0.5119, 0.6958], ["Si", 0.1831, 0.0038, 0.9499], ["Be", 0.9934, 0.3322, 0.9512], ["Be", 0.965, 0.8092, 0.7403], ["Si", 0.4741, 0.6746, 0.6505], ["O", 0.8576, 0.6281, 0.798], ["O", 0.4366, 0.8299, 0.9184], ["O", 0.1877, 0.8701, 0.9612], ["O", 0.31, 0.2255, 0.6412], ["Be", 0.0152, 0.4845, 0.7577], ["O", 0.2826, 0.3622, 0.7594], ["Be", 0.7773, 0.8663, 0.8096], ["Be", 0.3957, 0.764, 0.7843], ["Si", 0.3142, 0.1145, 0.8033], ["O", 0.4852, 0.6793, 0.6851], ["O", 0.0919, 0.2647, 0.8238], ["Be", 0.1223, 0.6422, 0.8403], ["Si", 0.7594, 0.5005, 0.6605], ["O", 0.1117, 0.9436, 0.8651], ["O", 0.0833, 0.2617, 0.9628], ["Be", 0.7931, 0.314, 0.7276], ["O", 0.3214, 0.6032, 0.7757], ["O", 0.1149, 0.3899, 0.8749], ["Si", 0.3599, 0.6692, 0.9298], ["O", 0.799, 0.1839, 0.7238], ["Be", 0.2824, 0.2623, 0.7011], ["O", 0.8077, 0.8887, 0.7771], ["Be", 0.706, 0.8073, 0.8522], ["Si", 0.5546, 0.3139, 0.7025], ["Be", 0.4794, 0.653, 0.8847], ["O", 0.6542, 0.0234, 0.6782], ["O", 0.0684, 0.9768, 0.6392], ["O", 0.4054, 0.2819, 0.8078], ["O", 0.5125, 0.0104, 0.9612], ["Be", 0.5517, 0.7462, 0.7154], ["O", 0.3129, 0.401, 0.6855], ["Si", 0.791, 0.5471, 0.9389], ["Be", 0.3078, 0.8596, 0.8146], ["O", 0.1557, 0.3392, 0.6392], ["Be", 0.1598, 0.9327, 0.8361], ["O", 0.3299, 0.6736, 0.6392], ["O", 0.5583, 0.8505, 0.7807], ["O", 0.17, 0.5381, 0.826], ["O", 0.8751, 0.5358, 0.686], ["Be", 0.9555, 0.5974, 0.8822], ["O", 0.3989, 0.7815, 0.8212], ["O", 0.5355, 0.5279, 0.7794], ["O", 0.7332, 0.3713, 0.6398], ["O", 0.5118, 0.0601, 0.6368], ["O", 0.1793, 0.0353, 0.9162], ["O", 0.2626, 0.8668, 0.7281], ["O", 0.8455, 0.0222, 0.9435], ["Be", 0.1762, 0.1073, 0.6574], ["O", 0.4649, 0.4465, 0.9601], ["O", 0.7033, 0.4016, 0.9571], ["O", 0.8585, 0.5929, 0.8582], ["O", 0.0244, 0.1132, 0.8904], ["O", 0.4246, 0.0664, 0.9118], ["Be", 0.0537, 0.5589, 0.9314], ["O", 0.9436, 0.2695, 0.9182], ["O", 0.8882, 0.0748, 0.6908], ["O", 0.0007, 0.3636, 0.6852], ["Be", 0.3658, 0.1603, 0.9083], ["O", 0.3148, 0.8463, 0.78], ["O", 0.3179, 0.1533, 0.9628], ["Be", 0.5573, 0.864, 0.814], ["Be", 0.8037, 0.0844, 0.6659], ["O", 0.4452, 0.5942, 0.9165], ["Be", 0.1899, 0.5541, 0.883], ["Si", 0.7915, 0.6183, 0.831], ["O", 0.3116, 0.0718, 0.7693], ["Be", 0.4087, 0.5318, 0.7007], ["Si", 0.2415, 0.9078, 0.76], ["O", 0.4053, 0.5224, 0.8255], ["O", 0.6829, 0.5777, 0.9194], ["Be", 0.1577, 0.5281, 0.7919], ["Be", 0.0899, 0.1496, 0.8096], ["O", 0.1052, 0.8563, 0.6859], ["Si", 0.5016, 0.9944, 0.9267], ["O", 0.0714, 0.8256, 0.7658]]}, "definitions": "The barrier for holes is the channel's valence edge less the insulator's, and that for electrons is the insulator's conduction edge less the channel's. By our own rule, the glass's valence edge passes over one filled level for every 20 anions, which in oxides usually puts it 0.2 to 0.7 eV under the highest, and with nitrogen can put it further. Its conduction edge passes over up to as many empty levels that are spread over fewer than ten atoms.", "run_times": ["r²SCAN and HSE06 on the channel's crystal (4 atoms): 11 s on 16 vCPUs (Intel Xeon).", "melt, quench and vibrations of the glass with PET-MAD, 6 runs (138 atoms): 3,272 to 3,628 s each on 4 vCPUs (AMD EPYC).", "r²SCAN relaxation of the glass in the DFT code, 6 runs (138 atoms): 117 to 315 s each on 16 vCPUs (AMD EPYC).", "levels of the glass in the DFT code, once with HSE06 and twice with dielectric-dependent PBE0, 6 runs (138 atoms): 166 to 280 s each on 16 vCPUs (AMD EPYC, Intel Xeon).", "melt and quench of the insulator on the channel with PET-MAD, 10 runs (315 atoms): 1,705 to 2,707 s each on 16 vCPUs (AMD EPYC).", "r²SCAN relaxation of the stack in the DFT code, 10 runs (405 atoms): 248 to 1,138 s each on 16 vCPUs (AMD EPYC, Intel Xeon)."]}